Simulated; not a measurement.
{"material": "amorphous SiO₂/largely crystalline HfO₂ with an oxide layer of 75% Mo and 25% Pb", "family": "dipole layers between amorphous silica and largely crystalline hafnia", "design": {"dopant": "Mo", "codopant": "Pb", "share": 25}, "added_cations_1e14_per_cm2": {"Mo": 5.44, "Pb": 1.81}, "method": "Learned potentials made this structure. NEP89 quenched the two films, and PET-MAD relaxed them, and then, with every mass set to 25 u, melted the middle of the stack at 5000 K, held it at 3200 K for 4.5 ps, cooled it to 1400 K in 9 ps and then to 100 K, and relaxed it. r²SCAN at 500 eV (PAW, Γ point, dipole correction) then relaxed it for up to 12 steps, towards 0.12 eV/Å. Atoms tagged 0 stayed where the potentials put them, and those tagged 2 moved as one body. The undoped stacks' and crystalline oxides' values were calculated beforehand in the DFT code, with the same PAW files. A threshold shift is the vacuum step of a blank, which is the same stack with a layer of HfO₂, less this stack's.", "check_against_measurements": "This method missed its check: for six elements, differences between mean shifts were 0.32 V off, where 0.25 was allowed and predicting no change gives 0.44. That supports a large change's direction, and not its size. The other quantities are unchecked. No measured shift was compared for Mo. No measured shift was compared for Pb.", "limits": "There is no silicon channel, gate metal or fixed charge, and the layer was put at the interface by hand. The potentials have no explicit long-range electrostatics. PET-MAD's energies favour large dipoles more than r²SCAN's do, so it probably exaggerates differences between layers. The slab's free faces can set its gap. The melt's height is fixed by an assumed volume for each oxide, which the added thickness mostly repeats.", "note": "This is one small glass. Its step scatters from glass to glass by 0.6 to 1.2 V, depending on the layer, so only the mean of many is a prediction. A state's shares are as the DFT code divides it among the atoms, and another division would give other shares.", "zero_of_the_shifts": "The blank only adds HfO₂ to HfO₂, which should shift nothing, yet its vacuum step lies 0.26 ± 0.05 V from that of the stack with no layer, for an unknown cause. So the zero of these shifts is unsure by about that much, and those from the blank were mostly more negative than the measured ones.", "threshold_shift_of_all_cells_V": {"mean": -0.467, "standard_error": 0.072, "cells": 124, "mean_from_the_stack_with_no_layer": -0.209}, "r2SCAN": {"vacuum_step_hafnia_less_silica_eV": -1.151, "slab_gap_eV": 2.448, "highest_filled_state_shares": {"O": 0.94, "Si": 0.0, "Hf": 0.04, "Mo": 0.01, "Pb": 0.0}, "lowest_empty_state_shares": {"O": 0.4, "Si": 0.0, "Hf": 0.03, "Mo": 0.56, "Pb": 0.01}, "threshold_shift_V": -0.468, "largest_force_left_eV_per_angstrom": 0.108, "dopants": {"Mo": {"effective_coordination_number": 3.93, "oxygen_bond_angstrom": 1.799, "share_of_its_oxygens_on_Si": 0.08, "share_of_its_oxygens_on_Hf": 0.54}, "Pb": {"effective_coordination_number": 4.29, "oxygen_bond_angstrom": 2.459, "share_of_its_oxygens_on_Si": 0.0, "share_of_its_oxygens_on_Hf": 0.5}}, "Si_O_Si_bridges": 46, "oxygens_on_one_Si": 4, "O_O_bonds": 0}, "structure_from_the_learned_potentials": {"cell_angstrom": [10.5, 10.5, 31.0], "elements": "O O O O O O Si Si O Si Si O Si Si O O O Si O O O O O Si O Si O O O O O O Si O O Si Si Si O Si O O O O Si O O O Si O O Si Si Si O Si O O O Si O Si O O O Si O O O Si O O O Hf O Hf O O Hf O O O O O Hf Hf O O O O O O Hf O Hf O O O O Hf O O O O O O Hf Hf Hf Hf O O Hf O O O Hf Hf O O O Hf O O O Hf Hf Hf O Hf O O O Hf Hf O O Hf O O O O O Hf O O O O O O O O O Mo O O O O Mo Pb O Mo Mo O O O O Mo O O Mo Pb", "tags": "0100101101011100000011111000011001011101100101010000111000100011111111112112211222121222121121121111222111121211222221222121222221211211121121111111111111111111111111111111", "positions_angstrom": [[6.141, 8.973, 7.559], [10.378, 3.412, 12.251], [9.391, 1.949, 9.319], [10.166, 5.298, 6.513], [0.894, 7.836, 10.192], [6.963, 2.756, 8.671], [8.348, 3.194, 9.403], [3.761, 9.392, 13.264], [1.742, 6.793, 5.741], [4.521, 8.629, 10.65], [8.683, 5.002, 7.119], [8.715, 0.46, 11.356], [8.781, 3.514, 12.396], [4.692, 1.712, 12.399], [5.403, 3.307, 6.713], [3.148, 7.397, 7.917], [1.824, 9.548, 8.242], [3.17, 6.574, 6.513], [3.683, 3.306, 8.691], [4.172, 9.455, 9.308], [5.986, 9.0, 11.287], [8.258, 2.227, 13.233], [9.123, 6.88, 11.14], [3.473, 3.349, 10.289], [4.484, 7.053, 10.364], [0.199, 6.823, 6.263], [8.494, 9.266, 6.835], [4.538, 7.1, 5.784], [6.724, 8.22, 5.264], [3.836, 1.973, 11.048], [3.546, 4.436, 15.406], [7.877, 6.436, 6.897], [0.592, 8.653, 8.829], [1.926, 3.689, 10.61], [10.077, 9.801, 9.312], [9.027, 0.418, 9.775], [0.182, 7.199, 11.498], [6.47, 8.775, 12.846], [7.638, 0.006, 9.073], [7.869, 6.279, 11.964], [5.116, 8.589, 13.705], [3.407, 5.007, 6.764], [8.854, 4.558, 8.692], [0.92, 5.804, 11.76], [5.357, 8.448, 6.202], [8.372, 5.018, 12.916], [4.016, 9.436, 6.544], [4.448, 2.902, 13.489], [8.147, 7.855, 6.053], [7.968, 3.675, 6.433], [6.979, 1.038, 6.726], [7.304, 10.127, 7.546], [3.096, 3.345, 14.259], [5.294, 5.689, 10.19], [7.328, 10.073, 13.328], [4.506, 4.257, 7.68], [0.11, 7.644, 7.665], [5.345, 5.358, 8.593], [7.339, 7.417, 12.99], [3.329, 9.028, 7.992], [9.567, 7.525, 5.285], [6.842, 2.643, 7.061], [8.068, 3.46, 10.95], [9.807, 2.714, 15.348], [3.378, 8.926, 11.754], [7.631, 0.922, 12.475], [4.466, 4.492, 10.894], [2.551, 9.202, 14.244], [6.737, 5.859, 10.893], [1.218, 4.257, 11.943], [0.24, 8.036, 12.883], [4.15, 0.445, 13.195], [10.297, 3.616, 25.735], [6.872, 9.629, 20.28], [9.668, 7.798, 15.898], [10.295, 10.306, 24.209], [5.046, 9.188, 23.922], [6.853, 5.699, 22.029], [3.152, 9.296, 20.367], [5.045, 6.466, 23.723], [5.046, 3.936, 23.913], [6.794, 3.617, 25.732], [4.745, 5.666, 19.729], [8.545, 9.191, 23.916], [4.995, 1.498, 21.545], [6.795, 5.055, 24.203], [10.298, 6.422, 25.674], [10.293, 1.173, 25.686], [3.389, 5.226, 21.984], [1.545, 9.186, 23.918], [10.25, 5.272, 22.093], [1.435, 8.074, 20.098], [1.545, 7.714, 25.306], [3.262, 0.057, 22.089], [5.016, 6.491, 21.586], [8.546, 3.941, 23.92], [8.374, 8.352, 20.742], [10.403, 7.799, 21.951], [7.371, 7.071, 17.038], [10.27, 9.249, 20.468], [5.053, 1.215, 23.725], [8.546, 6.469, 23.72], [3.292, 8.862, 25.737], [6.712, 10.419, 22.12], [3.362, 7.78, 21.679], [3.111, 2.571, 21.419], [5.622, 7.31, 18.311], [1.546, 2.467, 25.311], [8.694, 6.591, 21.651], [5.045, 7.715, 25.309], [9.236, 5.807, 19.807], [5.005, 2.822, 19.839], [10.298, 5.053, 24.203], [3.296, 6.42, 25.678], [1.55, 6.463, 23.72], [10.294, 8.864, 25.733], [3.295, 10.3, 24.208], [1.527, 1.346, 21.658], [6.795, 6.423, 25.677], [6.796, 8.864, 25.735], [8.547, 1.221, 23.725], [3.469, 4.126, 20.078], [1.547, 3.934, 23.916], [8.465, 0.432, 20.081], [3.297, 3.614, 25.733], [3.296, 5.052, 24.203], [8.545, 7.719, 25.305], [5.047, 2.469, 25.307], [3.298, 1.172, 25.678], [8.536, 1.703, 21.613], [1.542, 1.214, 23.728], [6.718, 2.418, 21.841], [4.957, 0.016, 20.113], [6.796, 10.306, 24.21], [0.738, 8.565, 14.692], [10.262, 0.115, 22.068], [4.524, 5.948, 17.064], [8.546, 2.468, 25.312], [1.911, 9.43, 16.798], [3.821, 8.297, 18.672], [6.8, 1.174, 25.686], [0.029, 2.648, 21.281], [0.598, 1.3, 17.265], [1.537, 6.59, 21.553], [8.179, 10.097, 16.268], [6.212, 1.484, 11.925], [6.468, 4.821, 14.944], [2.094, 6.587, 17.929], [0.103, 10.464, 14.768], [1.524, 0.073, 20.113], [2.218, 2.17, 14.958], [1.474, 4.934, 20.258], [6.817, 9.044, 18.29], [10.08, 4.2, 20.012], [0.862, 4.75, 16.164], [2.176, 4.134, 13.219], [10.397, 3.734, 18.427], [2.196, 7.02, 15.565], [5.535, 4.454, 16.357], [8.673, 5.428, 15.933], [8.458, 3.306, 20.223], [2.351, 5.17, 16.864], [0.534, 1.55, 15.602], [6.838, 4.565, 17.622], [9.635, 8.988, 18.45], [4.641, 8.478, 16.375], [2.786, 3.941, 18.098], [3.012, 8.117, 16.851], [5.261, 2.746, 16.532], [5.843, 7.833, 20.329], [8.477, 8.684, 17.129], [6.803, 2.41, 18.562]]}, "structure_after_r2SCAN": {"cell_angstrom": [10.5, 10.5, 31.0], "elements": "O O O O O O Si Si O Si Si O Si Si O O O Si O O O O O Si O Si O O O O O O Si O O Si Si Si O Si O O O O Si O O O Si O O Si Si Si O Si O O O Si O Si O O O Si O O O Si O O O Hf O Hf O O Hf O O O O O Hf Hf O O O O O O Hf O Hf O O O O Hf O O O O O O Hf Hf Hf Hf O O Hf O O O Hf Hf O O O Hf O O O Hf Hf Hf O Hf O O O Hf Hf O O Hf O O O O O Hf O O O O O O O O O Mo O O O O Mo Pb O Mo Mo O O O O Mo O O Mo Pb", "tags": "0100101101011100000011111000011001011101100101010000111000100011111111112112211222121222121121121111222111121211222221222121222221211211121121111111111111111111111111111111", "positions_angstrom": [[6.141, 8.973, 7.559], [10.387, 3.445, 12.245], [9.391, 1.949, 9.319], [10.166, 5.298, 6.513], [0.899, 7.861, 10.21], [6.963, 2.756, 8.671], [8.349, 3.193, 9.405], [3.762, 9.407, 13.282], [1.742, 6.793, 5.741], [4.523, 8.641, 10.66], [8.683, 5.002, 7.119], [8.71, 0.468, 11.357], [8.789, 3.531, 12.396], [4.695, 1.733, 12.434], [5.403, 3.307, 6.713], [3.148, 7.397, 7.917], [1.824, 9.548, 8.242], [3.17, 6.574, 6.513], [3.683, 3.306, 8.691], [4.172, 9.455, 9.308], [5.984, 9.027, 11.299], [8.296, 2.237, 13.243], [9.147, 6.901, 11.169], [3.495, 3.359, 10.298], [4.499, 7.066, 10.369], [0.199, 6.823, 6.263], [8.494, 9.266, 6.835], [4.538, 7.1, 5.784], [6.724, 8.22, 5.264], [3.866, 1.991, 11.065], [3.552, 4.45, 15.468], [7.877, 6.436, 6.897], [0.592, 8.653, 8.829], [1.957, 3.703, 10.647], [10.077, 9.801, 9.312], [9.028, 0.417, 9.777], [0.206, 7.222, 11.531], [6.475, 8.794, 12.856], [7.638, 0.006, 9.073], [7.879, 6.296, 11.968], [5.125, 8.622, 13.725], [3.407, 5.007, 6.764], [8.854, 4.558, 8.692], [0.954, 5.83, 11.773], [5.357, 8.448, 6.202], [8.363, 5.028, 12.912], [4.016, 9.436, 6.544], [4.453, 2.925, 13.523], [8.147, 7.855, 6.053], [7.968, 3.675, 6.433], [6.979, 1.038, 6.726], [7.304, 10.127, 7.546], [3.106, 3.378, 14.302], [5.311, 5.705, 10.19], [7.348, 10.08, 13.338], [4.506, 4.257, 7.68], [0.11, 7.644, 7.665], [5.345, 5.358, 8.593], [7.331, 7.428, 12.988], [3.329, 9.028, 7.992], [9.567, 7.525, 5.285], [6.842, 2.643, 7.061], [8.07, 3.455, 10.951], [9.828, 2.694, 15.408], [3.388, 8.938, 11.769], [7.649, 0.936, 12.497], [4.493, 4.502, 10.893], [2.565, 9.185, 14.275], [6.76, 5.88, 10.879], [1.239, 4.283, 11.97], [0.269, 8.034, 12.934], [4.132, 0.464, 13.209], [10.303, 3.672, 25.845], [6.883, 9.673, 20.375], [9.693, 7.817, 16.0], [10.301, 10.362, 24.319], [5.052, 9.244, 24.032], [6.86, 5.748, 22.141], [3.164, 9.325, 20.468], [5.051, 6.522, 23.833], [5.052, 3.992, 24.023], [6.8, 3.673, 25.842], [4.751, 5.696, 19.827], [8.551, 9.247, 24.026], [5.0, 1.524, 21.648], [6.801, 5.111, 24.313], [10.304, 6.478, 25.784], [10.299, 1.229, 25.796], [3.406, 5.262, 22.086], [1.551, 9.242, 24.028], [10.252, 5.317, 22.2], [1.445, 8.092, 20.206], [1.551, 7.77, 25.416], [3.268, 0.092, 22.195], [5.027, 6.53, 21.682], [8.552, 3.997, 24.03], [8.372, 8.403, 20.882], [10.412, 7.833, 22.058], [7.371, 7.104, 17.125], [10.288, 9.275, 20.583], [5.059, 1.271, 23.835], [8.552, 6.525, 23.83], [3.298, 8.918, 25.847], [6.711, 10.458, 22.218], [3.373, 7.816, 21.782], [3.105, 2.606, 21.516], [5.609, 7.359, 18.392], [1.552, 2.523, 25.421], [8.694, 6.636, 21.764], [5.051, 7.771, 25.419], [9.246, 5.863, 19.917], [5.001, 2.846, 19.946], [10.304, 5.109, 24.313], [3.302, 6.476, 25.788], [1.556, 6.519, 23.83], [10.3, 8.92, 25.843], [3.301, 10.356, 24.318], [1.534, 1.381, 21.772], [6.801, 6.479, 25.787], [6.802, 8.92, 25.845], [8.553, 1.277, 23.835], [3.476, 4.16, 20.18], [1.553, 3.99, 24.026], [8.459, 0.491, 20.175], [3.303, 3.67, 25.844], [3.302, 5.108, 24.314], [8.551, 7.775, 25.415], [5.053, 2.525, 25.417], [3.304, 1.228, 25.788], [8.547, 1.741, 21.721], [1.548, 1.27, 23.838], [6.72, 2.454, 21.929], [4.96, 0.046, 20.212], [6.802, 10.362, 24.32], [0.756, 8.564, 14.76], [10.262, 0.161, 22.171], [4.527, 5.963, 17.152], [8.552, 2.524, 25.422], [1.867, 9.396, 16.815], [3.803, 8.312, 18.76], [6.806, 1.23, 25.796], [0.056, 2.697, 21.387], [0.673, 1.33, 17.315], [1.549, 6.623, 21.659], [8.205, 10.125, 16.372], [6.222, 1.506, 11.978], [6.497, 4.841, 15.027], [2.089, 6.609, 17.996], [0.13, 10.455, 14.838], [1.541, 0.094, 20.227], [2.238, 2.18, 14.974], [1.48, 4.971, 20.364], [6.844, 9.068, 18.389], [10.085, 4.249, 20.125], [0.889, 4.73, 16.269], [2.175, 4.163, 13.265], [10.389, 3.788, 18.536], [2.241, 7.015, 15.612], [5.557, 4.479, 16.434], [8.68, 5.454, 16.08], [8.475, 3.346, 20.35], [2.381, 5.18, 16.943], [0.574, 1.554, 15.652], [6.839, 4.615, 17.728], [9.626, 9.016, 18.566], [4.648, 8.49, 16.498], [2.818, 3.969, 18.197], [2.999, 8.109, 16.926], [5.277, 2.78, 16.597], [5.829, 7.883, 20.426], [8.493, 8.706, 17.227], [6.815, 2.475, 18.698]]}, "run_times": ["melt and quench of 2 cells with the learned potential PET-MAD, 64 runs (172 atoms): 2,298 to 9,386 s each on 4 vCPUs (AMD EPYC, Intel Xeon).", "r²SCAN relaxation, 128 runs (172 atoms): 112 to 1,208 s each on 16 vCPUs (AMD EPYC, Intel Xeon).", "HSE06 single point, 4 runs (172 atoms): 526 to 946 s each on 16 vCPUs (AMD EPYC, Intel Xeon)."]}